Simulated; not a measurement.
{"formula": "MgRh2IrB", "space_group": "P4/mmm", "property": "optical response and colour of a metal", "method": {"name": "r²SCAN", "program": "dft", "known_error": "In our tests on 21 metals, its reflectance near 633 nm missed the measured one by 4 percentage points in the median, but by 19 to 28 in copper, TiN and AuAl₂, and in an earlier test by 38 in VN."}, "notes": ["The spectrum is that of independent particles, without local fields or spin–orbit coupling. The free electrons' damping isn't calculated, but taken as 0.1 eV. The transitions between bands are smeared by 0.1 eV, and their lifetimes, which would smooth peaks and dips, are left out.", "A reflectance is a flat surface's at normal incidence, and the colour is that of its mirror reflection in daylight. They and ε are means over polarisations. The film is free-standing and has that mean ε, and the sunlight is AM1.5G. The sphere is far smaller than the wavelength, and a value for a range is a mean over photon energy.", "The lowest plasmon is taken as the first energy at which ε₁ rises through zero with an ε₂ under 2, or under 5 if that zero is sharp. The strongest peak of energy loss can lie far higher. Over 8 eV ε₁ often grazes zero, so the plasmon can be many eV wide, and another zero could have counted. Its energy hasn't been tested against measurement."], "values": {"unscreened_plasma_energy_of_free_electrons_eV": 4.63, "polarisation_of_plasmon_and_onset": "none, as they are those of the mean ε", "lowest_plasmon_eV": 16.18, "interband_onset_eV": null, "reflectance_percent": {"450 nm": 56, "550 nm": 60, "633 nm": 57, "650 nm": 56}, "permittivity_at_633_nm": {"ε1": 6.5, "ε2": 29}, "interband_ε2": {"0.5 eV": 27, "0.75 eV": 28, "1 eV": 23, "1.25 eV": 16, "1.5 eV": 20, "2 eV": 28, "3 eV": 15, "5 eV": 6.3}, "colour_CIELAB": {"L*": 81, "a*": -3, "b*": 2, "C*": 3}, "sunlight_absorbed_by_an_opaque_piece_percent": 43, "daylight_through_a_10_nm_film_percent": 16, "width_of_hyperbolic_range_eV": 0.0, "absorption_of_a_small_sphere_in_water_um2_per_um3": {"400 to 700 nm": 13, "700 to 1350 nm": 5.6}, "mean_interband_ε2_from_800_to_2500_nm": 22}, "structure": {"cell": {"a": 4.074, "c": 4.079}, "sites": [["Mg", "1a", 0, 0, 0], ["Rh", "2e", 0, 0.5, 0.5], ["Ir", "1c", 0.5, 0.5, 0], ["B", "1d", 0.5, 0.5, 0.5]], "relaxed_in": "r²SCAN", "starting_structure": "a calculated one from the Alexandria database"}, "ground_state": {"method": "r²SCAN", "program": "dft", "energy_above_hull_meV_per_atom": 76, "magnetic_order": "none"}, "notes_on_the_results": {"notes": ["The mean ε₁ first rises through zero at 1.19 eV, but with an ε₂ of 18 that is too damped to count as a plasmon. The lowest zero that is sharp, or has little loss, is the plasmon at 16.18 eV.", "Up to 8 eV, the mean ε₂ of the transitions between bands has local peaks of 28 at 2.0 eV and 6.2 at 6.6 eV. It is already over 1 at 0.3 eV, the lowest energy that is looked at, so no onset is given. A clear window, in which it stays under 1 just above the plasmon, is looked for only where the plasmon lies under 5 eV.", "At 633 nm, depending on the polarisation, it reflects 59% across c and 52% along c, a contrast of 7 points.", "Between 0.5 and 5 eV, a small sphere of it in water absorbs with its most prominent peak at 4.37 eV, where its cross-section for each volume is 73 μm² per μm³ and ε is −1.9 + 5.2i for the polarisation that absorbs most. The sphere's plasmon needs ε₁ near −3.5 and a small ε₂.", "From 5.37 eV to 5.80 eV, ε₁ is negative for one polarisation and positive for another, and that is the widest of several such stretches. But to count as hyperbolic it has to be larger in size than ε₂ in both, and no such range is 0.05 eV wide. Within that stretch it comes nearest at 5.60 eV, where ε is 0.51 + 5.1i across c and −0.49 + 4.5i along c."]}, "run_times": {"this_property": ["r²SCAN single point with independent-particle optics (5 atoms, 864 k-points, 70 bands, k·p interpolation between the k-points): 47 s on 4 vCPUs (AMD EPYC)."]}}